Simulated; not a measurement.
{"series": "Ni(tmeda)Cl2* + AlI3* → Ni(tmeda)Cl* + AlClI3* (tmeda is tetramethylethylenediamine, C6H16N2), on the clean faces of conductors", "what_changes": "the face", "about": "These values are gathered from the members' own records, and the series may have further members that aren't given here. A pair of members is compared in the methods that have both. The methods disagree on it if two put it in opposite orders, each by more than any stated margin, and it's otherwise too close to tell if one is within that margin. Signs are counted likewise. A percentage is null where the mean size is within the margin. Agreement between methods doesn't show that they're right.", "quantities": [{"quantity": "the reaction's energy, in eV", "methods_and_checks": ["Plane-wave PAW DFT. rev-vdW-DF2 made the structures and vibrations, from starts that learned potentials proposed, and r²SCAN+rVV10, optB88-vdW and RPBE are single points on those structures. optB88-vdW is close kin to rev-vdW-DF2, so their agreement shows little, and RPBE has no dispersion, so it binds large fragments too weakly. A star marks what is adsorbed. Each fragment is alone in its cell on a clean face, where a film that grows is crowded and rough. Energies are electronic, with no zero-point energy unless they say so. Against 9 binding energies of H, O and small molecules on Ru, Rh and Ir, derived from measurements, the mean absolute error was 0.33 eV (29% of the mean size) in rev-vdW-DF2, 0.49 (43%) in r²SCAN+rVV10, 0.33 (29%) in optB88-vdW and 0.29 (25%) in RPBE. In rev-vdW-DF2, all of them were too strong. RPBE's error is mostly that of NH₃ and two alkanes, which it binds too weakly or not at all. In rev-vdW-DF2, 7 differences between them of over 0.2 eV (0.61 on average) were 25% off, and 100% had the right sign. So rev-vdW-DF2 missed our pass mark (0.2 eV and 25%, with differences under 50% off and 85% right in sign). Trends between faces are barely tested. No measured case had a halogen, a precursor or a large ligand, or was on Mo or a compound. In all 26 whole reactions that were checked against tabulated enthalpies (of metal halides, carbonyls and RuO₄), all four methods put the way from the gaseous precursor to the film too far uphill, by a mean 1.6 to 1.9 eV a molecule (47% to 57% of the mean size). Their spread doesn't show this error, and how it's shared among the steps is unknown."], "members": [{"member": "NiAl(100)", "rev-vdW-DF2": -0.38, "r²SCAN+rVV10": -0.36, "optB88-vdW": -0.37, "RPBE": -0.38}, {"member": "NiAl(110)", "note": "Ni(tmeda)Cl2* is taken as it lands from the gas, with no full bond from its Ni to the slab. A form with one may be much lower, and may be the one in which it lands on another face. ", "rev-vdW-DF2": -1.44, "r²SCAN+rVV10": -1.3, "optB88-vdW": -1.25, "RPBE": -0.88}, {"member": "Ni₂Al₃(10-11)", "rev-vdW-DF2": -0.08, "r²SCAN+rVV10": 0.01, "optB88-vdW": -0.06, "RPBE": 0.01}], "agreement": {"margin": 0.05, "all methods but RPBE": {"on_each_member's_sign": {"agree": 2, "disagree": 0, "too_close_to_tell": 1}, "on_each_pair's_order": {"agree": 3, "disagree": 0}}, "all methods": {"on_each_member's_sign": {"agree": 2, "disagree": 0, "too_close_to_tell": 1}, "on_each_pair's_order": {"agree": 3, "disagree": 0}}, "r²SCAN+rVV10 against rev-vdW-DF2": {"on_each_member's_sign": {"agree": 2, "disagree": 0, "too_close_to_tell": 1}, "on_each_pair's_order": {"agree": 3, "disagree": 0}, "mean_difference": 0.0833, "mean_absolute_difference_as_percent_of_the_mean_size": 13.2, "mean_absolute_difference_in_changes_between_members_as_percent_of_their_mean_size": 8.8}, "optB88-vdW against rev-vdW-DF2": {"on_each_member's_sign": {"agree": 3, "disagree": 0}, "on_each_pair's_order": {"agree": 3, "disagree": 0}, "mean_difference": 0.0733, "mean_absolute_difference_as_percent_of_the_mean_size": 11.6, "mean_absolute_difference_in_changes_between_members_as_percent_of_their_mean_size": 13.2}, "RPBE against rev-vdW-DF2": {"on_each_member's_sign": {"agree": 2, "disagree": 0, "too_close_to_tell": 1}, "on_each_pair's_order": {"agree": 3, "disagree": 0}, "mean_difference": 0.217, "mean_absolute_difference_as_percent_of_the_mean_size": 34.2, "mean_absolute_difference_in_changes_between_members_as_percent_of_their_mean_size": 41.2}}}, {"quantity": "the barrier, as the rise from the reactants to the highest of them, the top and the products, in eV", "methods_and_checks": ["Plane-wave PAW DFT. rev-vdW-DF2 made the structures and vibrations, from starts that learned potentials proposed, and r²SCAN+rVV10, optB88-vdW and RPBE are single points on those structures. optB88-vdW is close kin to rev-vdW-DF2, so their agreement shows little, and RPBE has no dispersion, so it binds large fragments too weakly. A star marks what is adsorbed. Each fragment is alone in its cell on a clean face, where a film that grows is crowded and rough. Energies are electronic, with no zero-point energy unless they say so. Against 15 barriers of small molecules on Ru, Rh, Ir and NiAl, derived from measurements (three are those of functionals that match molecular beams, one of them RPBE), the mean absolute error was 0.41 eV (46% of the mean size) in rev-vdW-DF2, 0.50 (55%) in r²SCAN+rVV10, 0.35 (39%) in optB88-vdW and 0.16 (18%) in RPBE. On average rev-vdW-DF2 put the 7 from the gas 0.56 eV (77%) too low, the 5 splittings on the surface 0.29 eV (31%) too low and the 3 recombinations 0.28 eV (22%) too high. In rev-vdW-DF2, 29 differences between them of over 0.2 eV (0.87 on average) were 58% off, and 86% had the right sign. So rev-vdW-DF2 missed our pass mark (0.2 eV and 25%, with differences under 50% off and 85% right in sign). RPBE met it. Trends between faces are barely tested. No measured case had a halogen, a precursor or a large ligand, or was on Mo or a silicide. In all 26 whole reactions that were checked against tabulated enthalpies (of metal halides, carbonyls and RuO₄), all four methods put the way from the gaseous precursor to the film too far uphill, by a mean 1.6 to 1.9 eV a molecule (47% to 57% of the mean size). Their spread doesn't show this error, and how it's shared among the steps is unknown."], "members": [{"member": "NiAl(100)", "note": "On the lowest proposed path DFT couldn't converge this step's saddle, so the barrier is only an estimate, which may be too high or too low. Further bonds part past its top. ", "rev-vdW-DF2": 0.51, "r²SCAN+rVV10": 0.49, "optB88-vdW": 0.42, "RPBE": 0.07}, {"member": "NiAl(110)", "note": "The saddle's mode hardly changes the reacting Ni–Cl or Cl–Al distance, so it's mainly another motion, such as a turn, a slide or an approach to the slab. Further bonds part past its top. Ni(tmeda)Cl2* is taken as it lands from the gas, with no full bond from its Ni to the slab. A form with one may be much lower, and may be the one in which it lands on another face. ", "rev-vdW-DF2": 0.0, "r²SCAN+rVV10": 0.0, "optB88-vdW": 0.0, "RPBE": 0.38}, {"member": "Ni₂Al₃(10-11)", "note": "The Ni–Cl distance is already 2.73 Å in the minimum before this saddle, which is past what counts as a bond. Further bonds part past its top. ", "rev-vdW-DF2": 0.3, "r²SCAN+rVV10": 0.39, "optB88-vdW": 0.28, "RPBE": 0.53}], "agreement": {"margin": 0.05, "all methods but RPBE": {"on_each_member's_sign": {"agree": 2, "disagree": 0, "too_close_to_tell": 1}, "on_each_pair's_order": {"agree": 3, "disagree": 0}}, "all methods": {"on_each_member's_sign": {"agree": 2, "disagree": 0, "too_close_to_tell": 1}, "on_each_pair's_order": {"agree": 1, "disagree": 2}}, "r²SCAN+rVV10 against rev-vdW-DF2": {"on_each_member's_sign": {"agree": 2, "disagree": 0, "too_close_to_tell": 1}, "on_each_pair's_order": {"agree": 3, "disagree": 0}, "mean_difference": 0.0233, "mean_absolute_difference_as_percent_of_the_mean_size": 13.6, "mean_absolute_difference_in_changes_between_members_as_percent_of_their_mean_size": 21.6}, "optB88-vdW against rev-vdW-DF2": {"on_each_member's_sign": {"agree": 2, "disagree": 0, "too_close_to_tell": 1}, "on_each_pair's_order": {"agree": 3, "disagree": 0}, "mean_difference": -0.0367, "mean_absolute_difference_as_percent_of_the_mean_size": 13.6, "mean_absolute_difference_in_changes_between_members_as_percent_of_their_mean_size": 17.6}, "RPBE against rev-vdW-DF2": {"on_each_member's_sign": {"agree": 2, "disagree": 0, "too_close_to_tell": 1}, "on_each_pair's_order": {"agree": 1, "disagree": 2}, "mean_difference": 0.0567, "mean_absolute_difference_as_percent_of_the_mean_size": 129.6, "mean_absolute_difference_in_changes_between_members_as_percent_of_their_mean_size": 160.8}}}]}